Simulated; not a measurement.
{"formula": "Ag2Ga2Bi", "space_group": "P4/mbm", "property": "relaxed structure and formation energy", "method": {"name": "r²SCAN", "program": "our DFT code", "known_error": "On compounds other than oxides and halides in our tests, it missed measured formation enthalpies by 0.06 eV per atom and volumes by 1.6% on average. Its competing phases and elements may have used any of our builds. Put on one zero, their energies agreed within 0.13 meV per atom in nine of ten, but about one magnetic run in fifty ended in another state."}, "notes": ["A learned potential took the relaxation's first steps, and DFT finished it. No distortion of lower symmetry was looked for, except any that an order of spins or orbitals brings, so the crystal may be unstable against one.", "The hull is built from a list of measured and predicted phases of these elements, in the same method. Most of those were relaxed by a learned potential and then loosely by DFT, which in a few left the potential's cell as it was.", "In our tests the cohesive energies of 22 transition metals missed by 0.4 eV per atom on average, and a compound carries its elements' errors in proportion.", "Without spin–orbit coupling, which lowers free atoms of Tl, Pb, Bi and Po, the cohesive energy is too high.", "The states at the Fermi level are averaged over about 0.1 eV.", "The formation energy is relative to fcc Ag, α-Ga and rhombohedral Bi.", "Our list of phases has no other structure of this formula, so none was compared."], "structure": {"cell": {"a": 7.994, "c": 3.222}, "sites": [["Ag", "4g", 0.1282, 0.6282, 0], ["Ga", "4h", 0.3319, 0.8319, 0.5], ["Bi", "2a", 0, 0, 0]], "relaxed_in": "r²SCAN", "before_relaxation": {"source": "a calculated one from the Alexandria database", "space_group": "P4/mbm", "cell": {"a": 8.063, "c": 3.247}, "sites": [["Ag", "4g", 0.129, 0.629, 0], ["Ga", "4h", 0.3328, 0.8328, 0.5], ["Bi", "2a", 0, 0, 0]]}}, "values": {"formation_energy_eV_per_atom": 0.17, "energy_above_hull_meV_per_atom": 187, "cohesive_energy_eV_per_atom": 2.57, "band_gap_eV": 0.0, "states_at_fermi_level_per_eV_per_atom": 0.36, "unenhanced_sommerfeld_coefficient_mJ_per_K2_per_mol_of_atoms": 0.85, "density_g_per_cm3": 9.1, "volume_Å3_per_atom": 20.59, "magnetic_order": "none", "formation_energy_with_spin_orbit_eV_per_atom": 0.182, "band_gap_with_spin_orbit_eV": 0.0, "states_at_fermi_level_with_spin_orbit_per_eV_per_atom": 0.36, "dimensions_of_bonding": 3, "is_polar": false, "nearest_neighbours_Å": {"Ag–Ga": 2.81, "Ag–Bi": 3.14}, "neighbours": {"Ag": "6 Ga (2 at 2.81 and 4 at 2.88 Å), 3 Ag (1 at 2.90 and 2 at 3.22 Å) and 2 Bi at 3.14 Å", "Ga": "6 Ag (2 at 2.81 and 4 at 2.88 Å), 2 Ga at 3.22 Å and 4 Bi at 3.38 Å", "Bi": "4 Ag at 3.14 Å, 2 Bi at 3.22 Å and 8 Ga at 3.38 Å"}, "lowest_mixture_of_other_formulas": [{"formula": "Ag3Ga", "space_group": "R3", "share_of_atoms": 0.533, "formation_energy_eV_per_atom": -0.014, "structure_is_by_analogy": true}, {"formula": "GaBi", "space_group": "F-43m", "share_of_atoms": 0.4, "formation_energy_eV_per_atom": -0.025, "structure_is_from": "the Materials Project"}, {"formula": "Ga", "share_of_atoms": 0.067}], "energy_above_that_mixture_meV_per_atom": 187}, "notes_on_the_results": {"notes": ["The values with spin–orbit coupling rest on a further run, with no atom moved. All the others leave it out. In our tests on six compounds, our DFT code and VASP differed by 0.01 eV per atom on average in the coupling's effect on the formation energy. The coupling's change in the states at the Fermi level is only rough, above all near a band's edge, since its tetrahedra aren't corrected for the bands' curvature.", "No lower state came from starting with parallel or opposed spins."]}, "run_times": {"relaxation_and_ground_state": ["The learned potential PET-MAD, first guess at the structure, which DFT may not use (10 atoms): 17 s on 4 vCPUs (AMD EPYC).", "Our DFT code, r²SCAN single point, 7 runs (10 atoms): from 10 s (63 k-points, spin-polarised) to 25 s (396 k-points) on 4 vCPUs (Intel Xeon), summing to 2.0 min.", "Our DFT code, r²SCAN single point, 3 runs (20 atoms, 96 k-points, spin-polarised, light settings): 14 to 21 s each on 16 vCPUs (Intel Xeon), summing to 49 s.", "Our DFT code, r²SCAN relaxation, 2 runs (10 atoms, 4 steps): 12 s (192 k-points) and 19 s (396 k-points) on 16 vCPUs (Intel Xeon).", "Our DFT code, r²SCAN single point with band energies (10 atoms, 216 k-points, bands at 128 k-points): 22 s on 16 vCPUs (Intel Xeon).", "Our DFT code, r²SCAN single point with density of states (10 atoms, 108 k-points, 864-point k-mesh for the density of states): 29 s on 4 vCPUs (Intel Xeon).", "Our DFT code, r²SCAN+SOC single point with density of states (10 atoms, 108 k-points, 864-point k-mesh for the density of states): 25 s on 16 vCPUs (Intel Xeon).", "Together these used 45 vCPU-minutes."]}}